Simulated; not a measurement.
{"formula": "PdSe2Br6", "space_group": "P-1", "property": "band gap", "method": {"name": "HSE06, without phonons or spin–orbit coupling, but for the values that name the coupling", "program": "dft", "known_error": ""}, "notes": ["HSE06's band edges were sought on its k-mesh, at points where the ground state's bands lie at or near their edges, and where its own levels pointed to a narrower gap. So a place that symmetry doesn't fix is usually taken from those bands, and is only rough.", "Coordinates of k are in the reciprocal axes of the conventional cell."], "values": {"band_gap_eV": 2.25, "gap_type": "indirect", "valence_top_at": "near k = (−0.44, 0.16, 0.36)", "conduction_bottom_at": "near k = (−0.02, 0.24, 0.01)", "least_direct_gap_eV": 2.35, "least_direct_gap_at": "zone-boundary point k = (0.5, −0.5, 0)", "band_gap_with_spin_orbit_eV": 2.23}, "structure": {"cell": {"a": 4.415, "b": 7.297, "c": 8.862, "alpha": 105.31, "beta": 98.14, "gamma": 93.31}, "sites": [["Pd", "1a", 0, 0, 0], ["Se", "2i", 0.339, 0.2281, 0.2129], ["Br", "2i", 0.0838, 0.5031, 0.2107], ["Br", "2i", 0.249, 0.191, 0.4569], ["Br", "2i", 0.3176, 0.146, 0.8478]], "relaxed_in": "r²SCAN+rVV10", "starting_structure": "a calculated one from the Materials Project"}, "ground_state": {"method": "r²SCAN+rVV10", "program": "dft", "energy_above_hull_meV_per_atom": 4, "band_gap_eV": 1.4, "magnetic_order": "none"}, "notes_on_the_results": {"notes": ["The gap with spin–orbit coupling is HSE06's, less the 0.02 eV that the coupling takes from the gap in r²SCAN on this structure."]}, "run_times": {"this_property": ["HSE06 single point with band energies (9 atoms, 63 k-points, bands at 11 k-points): 23 s on 16 vCPUs (AMD EPYC).", "r²SCAN single point (9 atoms, 45 k-points): 10 s on 4 vCPUs (AMD EPYC).", "r²SCAN single point (9 atoms, 160 k-points): 9 s on 16 vCPUs (AMD EPYC).", "r²SCAN single point with band energies (9 atoms, 45 k-points, bands at 130 k-points): 8 s on 16 vCPUs (AMD EPYC).", "r²SCAN single point with band energies, 2 runs (9 atoms, 45 k-points): 11 s (bands at 15 k-points) and 19 s (bands at 62 k-points) on 4 vCPUs (AMD EPYC).", "r²SCAN+SOC single point with band energies (9 atoms, 45 k-points, with a search for the band edges over many further k-points): 12 s on 16 vCPUs (AMD EPYC).", "Together these used 17 vCPU-minutes.", "Of these, the runs added for a study of the band edges with spin–orbit coupling (methods run: r²SCAN, r²SCAN+SOC) used 10 vCPU-minutes.", "A calculation may also rest on runs that weren't added for it."]}}